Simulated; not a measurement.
{"title": "First ligand exchange, on hydroxylated MgO(111), with 13.1 bridging OH per nm²: Ti(NMe₂)₄ binds at O–H and loses NMe₂ as HNMe₂", "sort": "first ligand exchange", "process": "Steps of this sort occur in a precursor's half-cycle of atomic layer deposition. These molecules and this surface are one of many combinations that were calculated for comparison, and need not be a working process.", "equation": "O–H* + Ti(NMe₂)₄ → O–Ti(NMe₂)₃* + HNMe₂", "notation": "A star marks what is bound to the surface. NMe₂ is dimethylamido.", "surface": "hydroxylated MgO(111), with 13.1 bridging OH per nm²", "molecules": ["Ti(NMe₂)₄, tetrakis(dimethylamido)titanium (TDMAT)", "HNMe₂, dimethylamine"], "series": [{"series": "on several surfaces: Ti(NMe₂)₄ binds at X–H and loses NMe₂ as HNMe₂", "what_changes": "the surface", "here": "hydroxylated MgO(111), with 13.1 bridging OH per nm²"}, {"series": "on hydroxylated MgO(111), with 13.1 bridging OH per nm²: M(NMe₂)₄ binds at O–H and loses NMe₂ as HNMe₂", "what_changes": "the central atom M", "here": "Ti"}, {"series": "on hydroxylated MgO(111), with 13.1 bridging OH per nm²: TiL₄ binds at O–H and loses L as HL", "what_changes": "the ligand L", "here": "NMe₂"}], "method": {"slab": "The slab was cut from the bulk crystal, with 3 layers of Mg, of which the lowest is held. Both its outer planes are of OH. The cell has r²SCAN+rVV10's own lattice constants. For this record DFT relaxed all but the 36 held atoms of the slab's 108 (Mg₃₆H₂₄O₄₈), in a periodic cell of 10.28 by 10.28 Å at 120° (0.91 nm²) that is 27.5 Å high. Any DFT that went into making the slab beforehand, as for its lattice constants, was done in our DFT code, another plane-wave PAW code.", "dft": "Plane-wave PAW DFT in VASP 6.6.1, with a cutoff of 500 eV, the Γ point alone, Gaussian smearing of 0.01 eV and a dipole correction. Each gas is one molecule in a box, at the same cutoff. The PAW datasets are VASP's C_GW_new, H_GW, Mg, N_GW_new, O_GW_new and Ti_sv_GW, whose projectors are applied in real space on slabs. Structures were converged on r²SCAN+rVV10's own forces, to 0.03 eV/Å unless a doubt says otherwise, by our optimiser, in which a learned potential only chooses the next point. Each energy is then a single point from a fresh start, with its total moment held at a whole number. Where a closed shell on a slab had orbitals that polarise easily, or a narrow gap, a start with opposed moments was tried too, and a triplet if that won, if the gap was narrow or, in r²SCAN+rVV10, if one atom had filled and empty levels close together. A molecule with a small gap was tried at other total moments. Other methods began from r²SCAN+rVV10's moments, and on a slab kept an open shell's total. The lowest state is given, and that search can miss a lower one. The values in HSE06-D3(BJ), rev-vdW-DF2 and RPBE are such single points on r²SCAN+rVV10's structures, and not those methods' own minima or saddles. RPBE has no dispersion term, so can put a state that dispersion binds, as it does a large adsorbed molecule, far too high. Short launches in RPBE start each run, seed its spins, and print the charges of r²SCAN+rVV10's orbitals, which they then hold still. Their energies and forces, of which VASP can warn, aren't used.", "search": "Paths were searched with the potential PET-MAD (PET-MAD-S 1.6, learned from r²SCAN without spin), with D3(BJ) added. From 8 choices of reacting atoms it relaxed 224 poses with the bonds half made, tried to climb from 32 of them to saddles, and drove the bonds from 20 other starts, and found 41 paths, repeats included. The choices were of these sorts: at an OH bonded to three Mg, with that group's own hydrogen; at an OH bonded to three Mg, with the proton of a neighbour, an OH bonded to three Mg; at an OH bonded to three Mg, with that group's own hydrogen, from a start that also touches an OH bonded to three Mg. A second learned potential made 192 further searches for saddles and relaxed 200 poses of the adsorbed gas. 10 of the lowest paths were then tried in DFT. The record gives one that runs downhill from the gas if there is one, and otherwise the lowest, preferring those without side reactions. Each saddle has a negative curvature in DFT, and was followed down on both sides. A lower path, or another reaction altogether, may exist. Any barrier between the gas and the path's start wasn't searched for in DFT.", "zero_point_terms": "They are harmonic, from the vibrations of 16 atoms at and around the reacting bonds, with all the others held. Each is for r²SCAN+rVV10's own states, and needn't suit a method whose value is between others. None is given for a value whose free molecule isn't wholly among those atoms. DFT's are from central differences of 0.03 Å, which soften the turning of an X–H, so that a free H₂'s or HF's reads up to about 200i cm⁻¹. "}, "known_errors": ["This sort of step missed our check against measurements. Against 4 measured apparent activation energies, of silanes with silica's OH and of water with Al–CH₃, with zero-point terms added, r²SCAN+rVV10 was off by 0.27 eV on average (31% of their mean size), and too low in 2. On the same structures the error was 0.26 eV (30%) in HSE06-D3(BJ), 0.28 eV (33%) in rev-vdW-DF2, 0.48 eV (56%) in RPBE. Of 5 differences over 0.3 eV between those cases, r²SCAN+rVV10 had the right sign in 3, and was off by 0.45 eV (55%) on average. One reference was measured in supercritical CO₂, and one is our slope through two measured rates. No barrier of a metal precursor, or on a nitride, was checked. As a rough test of energies, one molecule's ligand exchanges in r²SCAN+rVV10 released this share of a whole cycle's measured heat, which includes the film's condensation: 72% for Al₂O₃. These checks, and any counts of repeated searches, are from calculations in our DFT code, another code. On our DFT code's structures for 81 cases, VASP's barriers and energies differed from that code's by a mean 0.016 eV in r²SCAN+rVV10 (1.4% of their mean size), by 0.009 eV or less in HSE06-D3(BJ) and RPBE (under 1%), and by 0.031 eV in rev-vdW-DF2 (3%). In the 38 quickest of 64 cases that were repeated whole, r²SCAN+rVV10's values differed by a median 0.013 eV (1%). But three of those searches ended with another path or site, and had values up to fourfold, or 1.5 eV, apart.", "In 97 random steps of this kind, searched with one potential, a second search with twice the tries found a path more than 0.1 eV lower, or one with no barrier, in 16, where barriers averaged 0.9 eV. Three slower ones hadn't ended, and neither search can find a mechanism that wasn't among its routes.", "In our DFT code, a finer k-mesh moved barriers and reaction energies by under 0.01 eV on average (under 1%), and by 0.17 eV at most.", "Energies are electronic ones, extrapolated to no smearing, with no zero-point, thermal or entropy terms and no spin–orbit coupling. They hold for this slab and coverage, and the slab's size wasn't varied for this case."], "doubts": ["Some of these results are doubtful; see the notes after them."], "reacting_bonds": {"site_and_mechanism": "at an OH bonded to three Mg, with that group's own hydrogen, from a start that also touches an OH bonded to three Mg (as the search began, since a pair that it drew together doesn't meet on the path)", "bonds_to_form": ["H101–N111", "Ti109–O89"], "bonds_to_break": ["O89–H101"], "pairs_that_the_search_drew_together": ["Ti109–O92"], "bonds_free_to_break_or_stay": ["Ti109–N111"]}, "outcome": "One saddle was found on the path.", "values": [{"quantity": "barrier", "definition": "The energy of the saddle less that of the adsorbed complex. The path itself starts 0.55 eV above the latter, and no barrier between those two was calculated.", "eV": {"r²SCAN+rVV10": 0.85, "HSE06-D3(BJ)": 0.89, "rev-vdW-DF2": 0.85, "RPBE": 1.92}, "agreement": "The slab's 3 methods with dispersion span 0.04 eV, or 5% of r²SCAN+rVV10's value.", "zero_point_term_to_add_eV": {"r²SCAN+rVV10": -0.11}}, {"quantity": "saddle's energy from the gas", "definition": "The energy of the saddle less that of the reactants apart. It's negative where the saddle lies below the gas's level.", "eV": {"r²SCAN+rVV10": 0.0, "HSE06-D3(BJ)": -0.21, "rev-vdW-DF2": 0.13, "RPBE": 2.58}, "agreement": "The slab's 3 methods with dispersion disagree on the sign, and span 0.34 eV."}, {"quantity": "reverse barrier", "definition": "The energy of the saddle less that of the path's end.", "eV": {"r²SCAN+rVV10": 1.21, "HSE06-D3(BJ)": 1.21, "rev-vdW-DF2": 1.09, "RPBE": 0.86}, "agreement": "The slab's 3 methods with dispersion span 0.12 eV, or 10% of r²SCAN+rVV10's value.", "zero_point_term_to_add_eV": {"r²SCAN+rVV10": -0.17}}, {"quantity": "largest rise", "definition": "Each method's own largest rise from one state to a later one, between the reactants and the products, among the states that it calculated. In r²SCAN+rVV10 it's from the adsorbed complex to the saddle.", "eV": {"r²SCAN+rVV10": 0.85, "HSE06-D3(BJ)": 0.89, "rev-vdW-DF2": 0.85, "RPBE": 2.58}, "agreement": "The slab's 3 methods with dispersion span 0.04 eV, or 5% of r²SCAN+rVV10's value.", "zero_point_term_to_add_eV": {"r²SCAN+rVV10": -0.11}}, {"quantity": "adsorption energy", "definition": "The energy of the adsorbed complex less that of the reactants apart. It's negative where the gas binds, before it reacts. Only places near the reacting sites were searched.", "eV": {"r²SCAN+rVV10": -0.85, "HSE06-D3(BJ)": -1.1, "rev-vdW-DF2": -0.72, "RPBE": 0.66}, "agreement": "The slab's 3 methods with dispersion agree on the sign, and span 0.38 eV, or 45% of r²SCAN+rVV10's value. RPBE, without dispersion, has the opposite sign to r²SCAN+rVV10."}, {"quantity": "reaction energy", "definition": "The energy of the products apart less that of the reactants apart. It's negative where the step releases energy. The surface after was relaxed from this path's end, and may not be in its lowest form.", "eV": {"r²SCAN+rVV10": -1.12, "HSE06-D3(BJ)": -1.46, "rev-vdW-DF2": -0.94, "RPBE": 0.44}, "agreement": "The slab's 3 methods with dispersion agree on the sign, and span 0.52 eV, or 46% of r²SCAN+rVV10's value. RPBE, without dispersion, has the opposite sign to r²SCAN+rVV10."}, {"quantity": "reaction energy to the lowest product found", "definition": "The same equation's energy, to the lowest product of a separate search over sites and conformers, which a learned potential proposed and DFT relaxed. No path to that product was calculated. This case's series take this value. Its route or site, before it relaxed: at an OH bonded to three Mg, with the proton of a neighbour, an OH bonded to three Mg. In it O91 is bonded to H103, Mg80, Mg79, Mg77 and Ti109; O94 is bonded to Ti109, Mg79, Mg83 and Mg82; Ti109 is bonded to O94, N120, N138, N129, O95 and O91. It's the lower of the two in r²SCAN+rVV10, but in RPBE the product of the plain reaction energy lies lower.", "eV": {"r²SCAN+rVV10": -1.22, "HSE06-D3(BJ)": -1.49, "rev-vdW-DF2": -1.01, "RPBE": 0.73}, "agreement": "The slab's 3 methods with dispersion agree on the sign, and span 0.48 eV, or 39% of r²SCAN+rVV10's value. RPBE, without dispersion, has the opposite sign to r²SCAN+rVV10."}, {"quantity": "reaction energy before anything leaves", "definition": "The energy of the path's end less that of the reactants apart.", "eV": {"r²SCAN+rVV10": -1.22, "HSE06-D3(BJ)": -1.42, "rev-vdW-DF2": -0.96, "RPBE": 1.72}, "agreement": "The slab's 3 methods with dispersion agree on the sign, and span 0.46 eV, or 38% of r²SCAN+rVV10's value. RPBE, without dispersion, has the opposite sign to r²SCAN+rVV10."}, {"quantity": "desorption energy of what leaves", "definition": "The energy of the products apart less that of the path's end. It includes the surface's relaxation afterwards, and no barrier to it was searched for.", "eV": {"r²SCAN+rVV10": 0.1, "HSE06-D3(BJ)": -0.04, "rev-vdW-DF2": 0.02, "RPBE": -1.28}, "agreement": "The slab's 3 methods with dispersion disagree on the sign, and span 0.14 eV. RPBE, without dispersion, has the opposite sign to r²SCAN+rVV10."}], "rate_constants": {"about": "log₁₀ of rates in s⁻¹ over one saddle at one site, by harmonic transition-state theory. Each takes its method's energies, and r²SCAN+rVV10's quantum vibrations of the atoms that the zero-point terms cover, with those under 50 cm⁻¹ raised to that. The spread is that of the methods with dispersion. It isn't the whole error, since tunnelling, other paths, anharmonic motion and the other atoms' entropy are left out. None is given where a barrier is too low for the theory, or from a molecule that the method binds by under 3kT. They haven't been checked against measurements, and aren't rates of growth or etching.", "tables": [{"of": "From the adsorbed complex over the saddle. The molecule can desorb instead, so this doesn't rank gases by how readily they react.", "rates": [{"celsius": 100, "log10_per_second": {"r²SCAN+rVV10": 2.8, "HSE06-D3(BJ)": 2.3, "rev-vdW-DF2": 2.8, "RPBE": null}, "spread_in_decades": 0.5}, {"celsius": 200, "log10_per_second": {"r²SCAN+rVV10": 4.9, "HSE06-D3(BJ)": 4.5, "rev-vdW-DF2": 5.0, "RPBE": null}, "spread_in_decades": 0.5}, {"celsius": 300, "log10_per_second": {"r²SCAN+rVV10": 6.3, "HSE06-D3(BJ)": 6.0, "rev-vdW-DF2": 6.3, "RPBE": null}, "spread_in_decades": 0.3}, {"celsius": 400, "log10_per_second": {"r²SCAN+rVV10": 7.3, "HSE06-D3(BJ)": 7.0, "rev-vdW-DF2": 7.3, "RPBE": null}, "spread_in_decades": 0.3}]}]}, "notes": ["HSE06-D3(BJ)'s exact exchange is on VASP's coarser grid (PRECFOCK = Fast). "], "states": {"about": "All of these are r²SCAN+rVV10's, unless a key names another method. An atom's number is its place in the cell, and a bonded neighbour is any atom within about 1.3 times the sum of the covalent radii, which at a saddle can be a mere contact. Energies count from the surface before the step, with any arriving gas far away. An imaginary wavenumber is from DFT's curvature along a direction that the optimiser's model gave, so its size is roughly a lower limit. Stiff vibrations are the harmonic ones above 1300 cm⁻¹, of the atoms around the reacting bonds alone. A slab's gap and edges are those of the whole thin slab at its k-points, surface states and underside included, so they aren't the material's own. Where a molecule has no bound empty level, its LUMO is a state of its box. The dipole is the whole cell's, and is positive where its positive end is on top. Bader's charges are from VASP's smooth valence density, in basins that critic2 found, and in tests lay up to 0.23 e from those of our DFT code (about 6% of Si's, and 10% of H's). ", "in_order": [{"state": "the surface before the step", "is": "a minimum", "lengths_Å": {"O89–H101": 0.95}, "stiff_vibrations_per_cm": [3909, 3910], "bonded_neighbours_Å": {"O89": "H101 0.95, Mg77 2.01, Mg81 2.01, Mg74 2.01", "O92": "H104 0.95, Mg84 2.01, Mg81 2.01, Mg80 2.01", "H101": "O89 0.95"}, "bader_charges_e": {"O89": -1.46, "O92": -1.46, "H101": 0.61}, "gap_eV": {"r²SCAN+rVV10": 3.23, "HSE06-D3(BJ)": 3.84}, "band_edges_from_the_vacuum_eV": {"r²SCAN+rVV10": {"highest_filled": -3.81, "lowest_empty": -0.59}, "HSE06-D3(BJ)": {"highest_filled": -4.51, "lowest_empty": -0.67}}, "dipole_e_Å": 0.02}, {"state": "the arriving gas", "is": "a molecule of TiC₈H₂₄N₄", "lengths_Å": {"Ti109–N111": 1.91}, "bonded_neighbours_Å": {"Ti109": "N138 1.91, N111 1.91, N120 1.91, N129 1.91", "N111": "C112 1.44, C110 1.45, Ti109 1.91"}, "bader_charges_e": {"Ti109": 2.04, "N111": -1.26}, "homo_lumo_gap_eV": {"r²SCAN+rVV10": 3.45, "HSE06-D3(BJ)": 4.54}}, {"state": "the adsorbed complex", "is": "a minimum off the path, the lowest that was found with the gas whole, which may lie at another site", "energy_eV": -0.85, "lengths_Å": {"Ti109–N111": 1.93, "H124–H105": 1.94, "H126–H97": 1.98}, "stiff_vibrations_per_cm": [3915, 3918], "bonded_neighbours_Å": {"H97": "O85 0.95", "H105": "O93 0.95", "Ti109": "N138 1.90, N129 1.91, N111 1.93, N120 1.93", "N111": "C112 1.45, C110 1.45, Ti109 1.93", "H124": "C119 1.10", "H126": "C121 1.10"}, "bader_charges_e": {"H97": 0.61, "H105": 0.61, "Ti109": 2.04, "N111": -1.27, "H124": 0.0, "H126": 0.04, "sum over the atoms from the gas": 0.01}, "gap_eV": {"r²SCAN+rVV10": 2.6, "HSE06-D3(BJ)": 3.7}, "dipole_e_Å": -0.04}, {"state": "the path's start", "is": "a minimum", "energy_eV": -0.3, "lengths_Å": {"H101–N111": 2.38, "Ti109–O89": 2.01, "O89–H101": 0.98, "Ti109–O92": 3.81, "Ti109–N111": 2.1}, "other_bonds_since_the_reactants": "Mg74–O89 and Mg77–O89 parted"}, {"state": "the saddle", "is": "a saddle", "energy_eV": 0.0, "lengths_Å": {"H101–N111": 1.39, "Ti109–O89": 1.91, "O89–H101": 1.18, "Ti109–O92": 3.66, "Ti109–N111": 2.32}, "angles_deg": {"O89–H101–N111": 151, "Ti109–N111–H101": 60, "H101–O89–Ti109": 78, "N111–Ti109–O89": 71}, "imaginary_wavenumber_per_cm": 1110, "stiff_vibrations_per_cm": [1346, 1694, 3894], "bonded_neighbours_Å": {"O89": "H101 1.18, Ti109 1.91, Mg81 2.39, Mg77 2.54", "O92": "H104 0.96, Mg81 1.99, Mg80 2.01, Mg84 2.01", "H101": "O89 1.18, Ti109 2.02", "Ti109": "O89 1.91, N129 1.94, N120 1.95, N138 2.03, N111 2.32, H101 2.02", "N111": "C110 1.45, C112 1.45, Ti109 2.32"}, "bader_charges_e": {"O89": -1.33, "O92": -1.47, "H101": 0.56, "Ti109": 2.12, "N111": -1.27}, "gap_eV": {"r²SCAN+rVV10": 2.52, "HSE06-D3(BJ)": 2.94}, "dipole_e_Å": -0.58, "other_bonds_since_the_reactants": "Mg74–O89 and Mg77–O89 parted"}, {"state": "the path's end", "is": "a minimum", "energy_eV": -1.22, "lengths_Å": {"H101–N111": 1.03, "Ti109–O89": 1.8, "O89–H101": 2.71, "Ti109–O92": 3.53, "Ti109–N111": 2.44}, "stiff_vibrations_per_cm": [1536, 3194, 3863], "bonded_neighbours_Å": {"O89": "Ti109 1.80, Mg81 2.18, Mg77 2.23, Mg74 2.29", "O92": "H104 0.96, Mg81 2.00, Mg84 2.01, Mg80 2.01", "H101": "N111 1.03", "Ti109": "O89 1.80, N129 1.97, N120 2.00, N138 2.06, N111 2.44", "N111": "H101 1.03, C110 1.46, C112 1.47, Ti109 2.44"}, "bader_charges_e": {"O89": -1.32, "O92": -1.47, "H101": 0.51, "Ti109": 2.13, "N111": -1.22}, "gap_eV": {"r²SCAN+rVV10": 2.54, "HSE06-D3(BJ)": 2.97}, "dipole_e_Å": -0.51}, {"state": "the surface after the step", "is": "a minimum", "lengths_Å": {"Ti109–O89": 1.78, "Ti109–O92": 3.6}, "stiff_vibrations_per_cm": [3906], "bonded_neighbours_Å": {"O89": "Ti109 1.78, Mg81 2.12, Mg77 2.14, Mg74 2.17", "O92": "H104 0.95, Mg81 2.01, Mg80 2.01, Mg84 2.02", "Ti109": "O89 1.78, N120 1.93, N129 1.97, N138 1.98"}, "bader_charges_e": {"O89": -1.31, "O92": -1.46, "Ti109": 2.12}, "gap_eV": {"r²SCAN+rVV10": 2.72, "HSE06-D3(BJ)": 3.87}, "band_edges_from_the_vacuum_eV": {"r²SCAN+rVV10": {"highest_filled": -4.36, "lowest_empty": -1.64}, "HSE06-D3(BJ)": {"highest_filled": -5.07, "lowest_empty": -1.19}}, "dipole_e_Å": -0.25}, {"state": "the leaving gas", "is": "a molecule of C₂H₇N", "lengths_Å": {"H101–N111": 1.01}, "stiff_vibrations_per_cm": [1474, 3487], "bonded_neighbours_Å": {"H101": "N111 1.01", "N111": "H101 1.01, C112 1.45, C110 1.45"}, "bader_charges_e": {"H101": 0.39, "N111": -1.14}, "homo_lumo_gap_eV": {"r²SCAN+rVV10": 5.13, "HSE06-D3(BJ)": 5.61}}]}, "structures": {"about": "Positions in Å of the reacting groups and the atoms that hold them, with the vacuum along +z. The slab is periodic in its plane, so two bonded atoms may be printed a cell apart. The minima and saddles are r²SCAN+rVV10's.", "the path's start": "Mg74 -0.92 7.39 12.77; Mg77 1.73 5.91 12.82; Mg80 4.29 7.41 12.89; Mg81 1.74 8.92 12.88; Mg84 4.30 10.38 12.89; O89 0.85 7.55 14.43; O92 3.43 8.89 13.92; H101 0.12 8.21 14.51; H104 3.43 8.79 14.87; Ti109 0.99 7.40 16.43; C110 -0.77 9.95 17.08; N111 -0.74 8.55 16.70; C112 -2.06 8.01 17.00; H113 -1.60 10.50 16.57; H114 -0.95 10.09 18.16; H115 0.16 10.47 16.84; H116 -2.30 8.09 18.08; H117 -2.14 6.96 16.72; H118 -2.86 8.57 16.48; C119 2.42 8.66 18.65; N120 2.06 8.83 17.26; C121 2.51 10.11 16.79; H122 1.81 9.29 19.32; H123 2.30 7.61 18.96; H124 3.48 8.92 18.82; H125 2.26 10.27 15.74; H126 3.62 10.20 16.87; H127 2.11 10.96 17.38; C128 -0.12 6.12 18.68; N129 -0.02 5.94 17.26; C130 -0.64 4.71 16.84; H131 0.15 7.15 18.97; H132 0.52 5.43 19.24; H133 -1.16 5.96 19.04; H134 -0.20 3.82 17.34; H135 -1.72 4.69 17.11; H136 -0.56 4.57 15.76; C137 4.06 6.75 16.86; N138 2.71 6.24 16.64; C139 2.75 4.83 16.99; H140 4.13 7.81 16.62; H141 4.38 6.61 17.90; H142 4.79 6.21 16.23; H143 1.79 4.34 16.82; H144 3.52 4.30 16.41; H145 3.01 4.68 18.05", "the saddle": "Mg74 -0.91 7.42 12.81; Mg77 1.74 5.90 12.85; Mg80 4.29 7.41 12.87; Mg81 1.73 8.91 12.92; Mg84 4.29 10.38 12.89; O89 0.90 7.49 14.65; O92 3.44 8.88 13.93; H101 0.04 8.05 15.23; H104 3.49 8.82 14.88; Ti109 1.40 7.23 16.48; C110 -0.62 9.79 16.92; N111 -0.57 8.43 16.42; C112 -1.76 7.75 16.90; H113 -1.55 10.31 16.61; H114 -0.59 9.83 18.02; H115 0.22 10.39 16.57; H116 -1.77 7.66 18.00; H117 -1.84 6.74 16.51; H118 -2.69 8.30 16.61; C119 2.84 8.58 18.68; N120 2.30 8.73 17.35; C121 2.60 10.05 16.85; H122 2.26 9.14 19.43; H123 2.86 7.53 18.99; H124 3.88 8.95 18.73; H125 2.25 10.18 15.83; H126 3.70 10.22 16.85; H127 2.17 10.85 17.48; C128 0.65 5.63 18.84; N129 0.45 5.82 17.43; C130 -0.40 4.79 16.89; H131 1.24 6.43 19.28; H132 1.16 4.67 19.06; H133 -0.31 5.61 19.38; H134 0.05 3.78 17.02; H135 -1.38 4.75 17.42; H136 -0.59 4.94 15.83; C137 4.46 6.71 16.82; N138 3.12 6.16 16.67; C139 3.21 4.74 16.96; H140 4.48 7.78 16.60; H141 4.85 6.56 17.84; H142 5.17 6.21 16.14; H143 2.25 4.24 16.82; H144 3.95 4.25 16.30; H145 3.55 4.55 17.99", "the path's end": "Mg74 -0.84 7.41 12.89; Mg77 1.74 5.94 12.87; Mg80 4.30 7.40 12.85; Mg81 1.72 8.88 12.92; Mg84 4.28 10.38 12.87; O89 0.93 7.42 14.33; O92 3.46 8.88 13.92; H101 -0.85 9.12 15.48; H104 3.46 8.78 14.87; Ti109 1.14 7.40 16.12; C110 -0.54 10.20 17.19; N111 -0.74 8.92 16.49; C112 -2.02 8.35 16.92; H113 -1.47 10.80 17.20; H114 -0.24 10.02 18.23; H115 0.24 10.79 16.72; H116 -2.01 8.17 17.99; H117 -2.19 7.39 16.42; H118 -2.86 9.03 16.69; C119 2.52 8.64 18.40; N120 2.18 8.87 17.01; C121 2.65 10.17 16.64; H122 1.92 9.27 19.08; H123 2.37 7.60 18.68; H124 3.57 8.89 18.60; H125 2.41 10.41 15.60; H126 3.76 10.24 16.73; H127 2.26 10.97 17.29; C128 -0.07 6.38 18.46; N129 -0.05 6.13 17.04; C130 -0.72 4.89 16.76; H131 0.22 7.41 18.70; H132 0.61 5.71 19.02; H133 -1.08 6.23 18.88; H134 -0.35 4.06 17.38; H135 -1.81 4.95 16.98; H136 -0.61 4.60 15.71; C137 4.11 6.64 16.80; N138 2.75 6.20 16.56; C139 2.68 4.82 16.97; H140 4.24 7.69 16.54; H141 4.40 6.52 17.86; H142 4.84 6.04 16.22; H143 1.69 4.39 16.80; H144 3.42 4.20 16.43; H145 2.91 4.69 18.05"}, "notes_on_the_results": {"doubts": ["The path's start lies 0.55 eV above the adsorbed complex. No path up to it was converged, so a higher saddle may lie there. Or a much easier way may start from that complex.", "In the saddle the molecule comes within 2.9 Å of its periodic image, so the values are those of a crowded layer."]}, "run_times": ["search for the step's paths with the learned potential PET-MAD and D3(BJ) (145 atoms): 6,210 s on 16 vCPUs (AMD EPYC).", "first guesses at the step's saddles with the learned potential PET-MAD and D3(BJ) (145 atoms): 882 s on 16 vCPUs (AMD EPYC).", "searches for saddles and their ends with a learned potential, and not DFT, 3 runs (145 atoms): 41 to 105 s each on one shared H100.", "turning groups about their bonds, with no energies: 4 s on 4 vCPUs (AMD EPYC).", "relaxations with a learned potential, and not DFT, 2 runs (135 to 145 atoms): 28 to 35 s each on one shared H100.", "checks of the proposed structures with the learned potential PET-MAD and D3(BJ), 2 runs (145 atoms): 78 to 938 s each on 8 vCPUs (AMD EPYC).", "r²SCAN+rVV10 relaxation in VASP, with the learned potential PET-MAD choosing the steps, 10 runs (108 to 145 atoms): 204 to 1,803 s each on 32 vCPUs (AMD EPYC, Intel Xeon).", "r²SCAN+rVV10 single point in VASP, after a rough start in RPBE, 13 runs (108 to 145 atoms): 327 to 787 s each on 32 vCPUs (AMD EPYC, Intel Xeon).", "r²SCAN+rVV10 relaxation of a molecule in VASP, with the learned potential PET-MAD choosing the steps, 4 runs (10 to 37 atoms): 206 to 5,798 s each on 8 vCPUs (AMD EPYC).", "r²SCAN+rVV10 single point of a molecule in VASP, after a rough start in RPBE, 3 runs (10 to 37 atoms): 170 to 748 s each on 8 vCPUs (AMD EPYC).", "r²SCAN+rVV10 search for saddles and their ends in VASP, with the learned potential PET-MAD choosing the steps (145 atoms): 36,779 s on 32 vCPUs (AMD EPYC).", "search for the lowest product with the learned potential PET-MAD and D3(BJ) (145 atoms): 773 s on 16 vCPUs (Intel Xeon).", "rev-vdW-DF2 single point in VASP, after a rough start in RPBE, 6 runs (108 to 145 atoms): 142 to 571 s each on 16 vCPUs (AMD EPYC, Intel Xeon).", "RPBE single point in VASP, after a rough start in RPBE, 6 runs (108 to 145 atoms): 118 to 445 s each on 16 vCPUs (AMD EPYC, Intel Xeon).", "HSE06-D3(BJ) single point in VASP, after a rough start in RPBE, 6 runs (108 to 145 atoms): 246 to 1,918 s each on 32 vCPUs (AMD EPYC).", "rev-vdW-DF2 single point of a molecule in VASP, after a rough start in RPBE, 2 runs (10 to 37 atoms): 66 to 2,376 s each on 8 vCPUs (AMD EPYC, Intel Xeon).", "RPBE single point of a molecule in VASP, after a rough start in RPBE, 2 runs (10 to 37 atoms): 33 to 480 s each on 8 vCPUs (AMD EPYC, Intel Xeon).", "HSE06-D3(BJ) single point of a molecule in VASP, after a rough start in RPBE, 2 runs (10 to 37 atoms): 47 to 142 s each on 8 vCPUs (AMD EPYC, Intel Xeon).", "r²SCAN+rVV10 force constants by finite differences in VASP, 5 runs (108 to 145 atoms): 2,384 to 9,417 s each on 32 vCPUs (AMD EPYC).", "r²SCAN+rVV10 force constants by finite differences in VASP, 2 runs (10 to 37 atoms): 1,326 to 5,298 s each on 8 vCPUs (AMD EPYC, Intel Xeon)."]}